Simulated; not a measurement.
{"formula": "C13H12O2S2", "space_group": "P2_1", "property": "relaxed structure and formation energy", "method": {"name": "r²SCAN+rVV10", "program": "dft", "known_error": "On molecular and organic crystals with hydrogen in our tests, none with a Hubbard U, it put 14 formation energies 0.1 eV per atom below their measured enthalpies, and made volumes 5% too small, on average. Its competing phases and elements may have used any of our builds. Put on one zero, their energies agreed within 0.13 meV per atom in nine of ten, but about one magnetic run in fifty ended in another state."}, "notes": ["The hull is built from a list of measured and predicted phases of these elements, in the same method. Most of those were relaxed by a learned potential and then loosely by DFT, which in a few left the potential's cell as it was.", "The formation energy leaves out zero-point energy, which matters with so much hydrogen.", "The cohesive energy is relative to free atoms, and not to free molecules.", "An organic compound can lie far above the hull and still keep, since its bonds change only over high barriers.", "The groups are judged by their atoms' distances, and leave out bonds to metals.", "A label such as C1 counts that element's sites, in the structure's order.", "The formation energy is relative to graphite, H₂ molecules, O₂ molecules and orthorhombic S₈.", "Our list of phases has no other structure of this formula, so none was compared.", "In a crystal of molecules, the gap in r²SCAN+rVV10 was typically 35 to 45% narrower than by G₀W₀ in our tests."], "values": {"formation_energy_eV_per_atom": -0.125, "energy_above_hull_meV_per_atom": 184, "cohesive_energy_eV_per_atom": 4.96, "band_gap_eV": 2.76, "gap_is_direct": false, "least_direct_gap_eV": 2.81, "density_g_per_cm3": 1.55, "volume_Å3_per_atom": 9.75, "magnetic_order": "none", "covalent_groups_of_non_metals_per_formula_unit": {"C13H12O2S2": 1}, "dimensions_of_bonding": 0, "is_polar": true, "nearest_neighbours_Å": {"C–H": 1.08, "C–O": 1.23, "C–C": 1.39, "C–S": 1.74}, "neighbours": {"C1 and C9": "1 O at 1.23 to 1.24 Å and 2 C at 1.46 to 1.51 Å", "C2": "3 H at 1.09 Å and 1 C at 1.51 Å", "C3 and C8": "3 C at 1.39 to 1.49 Å", "C4, C5, C7, C11 and C12": "1 H at 1.08 to 1.09 Å and 2 C at 1.39 to 1.40 Å (C–C–C 120°)", "C6": "1 C at 1.39 Å and 2 S at 1.74 Å", "C10 and C13": "2 H at 1.09 Å (108 to 110° apart), 1 C at 1.50 Å and 1 S at 1.82 Å (C–C–S 107 to 108°)", "H1, H2, H3, H4, H5, H6, H7, H8, H9, H10, H11 and H12": "1 C at 1.08 to 1.09 Å", "O1 and O2": "1 C at 1.23 to 1.24 Å", "S1 and S2": "2 C at 1.74 to 1.82 Å (95° apart)"}, "lowest_mixture_of_other_formulas": [{"formula": "C", "share_of_atoms": 0.379}, {"formula": "CH4", "space_group": "I-43m", "share_of_atoms": 0.345, "formation_energy_eV_per_atom": -0.258, "structure_is_from": "the Materials Project"}, {"formula": "H2O", "space_group": "R-3", "share_of_atoms": 0.207, "formation_energy_eV_per_atom": -1.067, "structure_is_from": "the Materials Project"}, {"formula": "S", "share_of_atoms": 0.069}], "energy_above_that_mixture_meV_per_atom": 184}, "structure": {"cell": {"a": 7.639, "b": 5.272, "c": 14.466, "beta": 103.98}, "sites": [["C", "2a", 0.0355, 0.0053, 0.2816], ["C", "2a", 0.1252, 0.7792, 0.2492], ["C", "2a", 0.1587, 0.5, 0.7266], ["C", "2a", 0.1616, 0.5093, 0.0286], ["C", "2a", 0.1667, 0.515, 0.9333], ["C", "2a", 0.2314, 0.6488, 0.6659], ["C", "2a", 0.2427, 0.311, 0.0867], ["C", "2a", 0.2547, 0.3231, 0.8954], ["C", "2a", 0.2815, 0.3404, 0.7972], ["C", "2a", 0.2803, 0.9454, 0.5279], ["C", "2a", 0.3271, 0.1159, 0.0489], ["C", "2a", 0.335, 0.1232, 0.9541], ["C", "2a", 0.4611, 0.9171, 0.597], ["H", "2a", 0.0317, 0.6429, 0.2077], ["H", "2a", 0.1987, 0.6807, 0.3134], ["H", "2a", 0.0952, 0.6619, 0.0568], ["H", "2a", 0.1071, 0.674, 0.8894], ["H", "2a", 0.2417, 0.3083, 0.1616], ["H", "2a", 0.2248, 0.8389, 0.2108], ["H", "2a", 0.2547, 0.138, 0.5007], ["H", "2a", 0.2641, 0.8161, 0.4674], ["H", "2a", 0.388, -0.0409, 0.0937], ["H", "2a", 0.4046, -0.0238, 0.9247], ["H", "2a", 0.429, 0.4006, 0.4387], ["H", "2a", 0.4874, 0.0716, 0.6486], ["O", "2a", 0.1298, 0.1814, 0.3226], ["O", "2a", 0.4159, 0.2412, 0.7794], ["S", "2a", 0.1064, 0.8751, 0.5908], ["S", "2a", 0.4562, 0.623, 0.6618]], "relaxed_in": "r²SCAN+rVV10", "before_relaxation": {"source": "a measured one from the Crystallography Open Database", "space_group": "P2_1", "cell": {"a": 7.812, "b": 5.511, "c": 14.628, "beta": 103.88}, "sites": [["C", "2a", 0.0288, 0, 0.2832], ["C", "2a", 0.1148, 0.7818, 0.253], ["C", "2a", 0.1629, 0.4998, 0.7254], ["C", "2a", 0.1671, 0.5123, 0.0253], ["C", "2a", 0.1749, 0.5175, 0.9314], ["C", "2a", 0.2343, 0.6404, 0.6669], ["C", "2a", 0.2424, 0.3228, 0.0823], ["C", "2a", 0.2575, 0.3325, 0.8943], ["C", "2a", 0.2829, 0.3454, 0.7962], ["C", "2a", 0.2864, 0.9249, 0.53], ["C", "2a", 0.3233, 0.135, 0.0455], ["C", "2a", 0.3325, 0.1411, 0.9526], ["C", "2a", 0.4601, 0.9002, 0.6], ["H", "2a", 0.0636, 0.7498, 0.1876], ["H", "2a", 0.0971, 0.6442, 0.2899], ["H", "2a", 0.1111, 0.6369, 0.0497], ["H", "2a", 0.1243, 0.6461, 0.8932], ["H", "2a", 0.239, 0.3207, 0.1454], ["H", "2a", 0.2388, 0.8114, 0.262], ["H", "2a", 0.272, 0.089, 0.5055], ["H", "2a", 0.2807, 0.8141, 0.4778], ["H", "2a", 0.3714, 0.0049, 0.0836], ["H", "2a", 0.3892, 0.0166, 0.9286], ["H", "2a", 0.4448, 0.3967, 0.4321], ["H", "2a", 0.4788, 0.0368, 0.6431], ["O", "2a", 0.1208, 0.1701, 0.3218], ["O", "2a", 0.4104, 0.245, 0.7783], ["S", "2a", 0.1132, 0.8543, 0.5895], ["S", "2a", 0.456, 0.6209, 0.6638]]}}, "measured": ["Measured at 298 K: a = 7.812 Å, b = 5.511 Å, c = 14.628 Å and β = 103.88° (Acta Crystallographica E, 2008; COD 2217537). The relaxed volume is 7.5% smaller. In the measured cell, the relaxed fractional coordinates put every atom but H within 0.13 Å of its measured place, and every H within 0.81 Å. A measured place of H is often rough, above all where it was found with X-rays, which hardly see H and put it too near the atom that it is bonded to."], "notes_on_the_results": {"notes": ["DFT reaches this structure both by itself and after a learned potential has taken the relaxation's first steps. No distortion of lower symmetry was looked for, except any that an order of spins or orbitals brings, so the crystal may be unstable against one.", "Its volume ends 8% smaller than in the measured structure from which it began. The calculation leaves out thermal and zero-point expansion.", "The strongest bonds, judged by their lengths, form separate C₁₃H₁₂O₂S₂ groups, and the shortest contact between those is H–H at 2.25 Å. Between atoms other than H it is O–S at 3.13 Å.", "No moments survive from a start with parallel spins.", "The band gap is indirect, from Γ to a point near k = (0.5, 0.44, 0). The least direct gap lies at a point near k = (0.01, 0.4, 0.43). Here k is in the reciprocal axes of the conventional cell."]}, "run_times": {"relaxation_and_ground_state": ["The learned potential PET-MAD, first guess at the structure, which DFT may not use (58 atoms): 26 s on 4 vCPUs (Intel Xeon).", "r²SCAN+rVV10 single point, 2 runs (58 atoms, 18 k-points, spin-polarised): 23 s each on 16 vCPUs (Intel Xeon).", "r²SCAN+rVV10 relaxation, 4 runs (58 atoms): from 35 s (12 k-points, 13 steps) to 59 s (18 k-points, 13 steps) on 16 vCPUs (Intel Xeon), summing to 3.0 min.", "r²SCAN+rVV10 single point with band energies, 3 runs (58 atoms, 18 k-points): from 18 s (bands at 8 k-points) to 44 s (bands at 42 k-points) on 16 vCPUs (Intel Xeon), summing to 1.7 min.", "Together these used 89 vCPU-minutes."]}}